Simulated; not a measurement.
{"formula": "LaCrAs2", "space_group": "R-3m", "property": "altermagnetism and spin splitting", "method": {"name": "r²SCAN", "program": "dft", "known_error": "Its classing of a given order agreed with a second analysis for all 137 antiferromagnets in our tests, so it is as sure as the calculated order and structure."}, "notes": ["The remaining notes are on the crystal's structure and ground state.", "r²SCAN puts the magnetic metals Cr, Fe and Co too low in energy beside many of their compounds, so one that has been made can seem unstable, most of all where that element is among its competing phases.", "r²SCAN can give a metal moments that are too large, or that the real one lacks, and can choose the wrong order."], "values": {"is_altermagnet": false, "largest_spin_moment_within_a_sphere_μB": 3.12}, "structure": {"cell": {"a": 4.074, "c": 18.558}, "sites": [["La", "3a", 0, 0, 0], ["Cr", "3b", 0, 0, 0.5], ["As", "6c", 0, 0, 0.232]], "relaxed_in": "r²SCAN", "starting_structure": "a calculated one from the Alexandria database"}, "ground_state": {"method": "r²SCAN", "program": "dft", "energy_above_hull_meV_per_atom": 89, "magnetic_order": "antiferromagnetic"}, "notes_on_the_results": {"notes": ["In the calculated order, spins are parallel out to 4.07 Å, and opposed in all of the Cr–Cr pairs at 6.62 Å and in none at 7.06 Å. The real crystal's pattern can be another.", "It isn't an altermagnet, since a translation takes one spin's atoms to the other's, which makes the two spins' bands the same at every k-point. None of the orders that were searched is one."]}}